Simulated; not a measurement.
{"film": "amorphous In–Ga–Zn oxide (In:Ga:Zn = 3:2:1)", "defect": "one F in place of an O", "series": "F atoms in place of O in amorphous In–Ga–Zn oxide (In:Ga:Zn = 3:2:1), from site to site", "method": "Plane-wave PAW DFT in our DFT code, at the one k-point (¼, ¼, ¼) and at the film's own fixed lattice. r²SCAN found the structures, with the middle of a smooth cutoff at 330 eV in the searches and then at 540 eV. HSE06, DD-PBE0 and HISS are single points at those structures, at 510 eV. DD-PBE0 has 1/ε∞ = 0.267 of exact exchange, by the film's calculated ε∞, and HISS is a double range-separated hybrid. An even number of electrons was relaxed without spin, and then tested for a lower magnetic state in r²SCAN, but not in the hybrids. \"HSE06, relaxed\" is no single point, but has each structure converged again in HSE06. At each charge DFT relaxed starting structures about the site. Where a first round of those gave a form of the wanted sort, with an even number of electrons, a learned potential proposed more. The lowest form of that sort was taken, which needn't be the lowest in the cell. Where hops were searched, it then settled, step by step, into any lower minimum that it reaches with its charge kept, either over less than 0.2 eV or, if that minimum is no hop away, by a way no higher than its lowest hop. The film wasn't annealed about it. At +1 it's the ion F⁻ at the chosen O's site, or within 2.5 Å of it. At −1, r²SCAN searched for a form that traps two further electrons on metals, of which one lies within 4.2 Å of that site or of the ion. Where there is none, or the level (+1/−1) lies over the conduction edge, it's a shallow donor as far as this search shows, and any such trap is at most metastable. Its starts had the ion at or beside its site, so that form and level are for an ion that has had no time to diffuse away. Parting into a neutral vacancy and a distant ion is often lower, and is estimated apart, where both were calculated. That adds the vacancy's formation energy to that of the added ion that is its cell's lowest in r²SCAN, with no interaction or barrier. Charge 0 wasn't searched, since all three traps of one electron that we tested gave it to the band in a larger cell. A formation energy has the Fermi level at the same method's conduction edge, counts F from ½F₂ and O from ½O₂ at rest, and has Kumagai and Oba's correction for a charge's images. A level (q/q′) is the Fermi level at which those charges' lowest forms tie. Unless they say otherwise, levels are counted from the same method's conduction edge in the perfect cell, with its atoms at rest, so a positive one is in the band. The valence edge is that cell's highest filled level, and a level under it means that the holes would rather be in the band. Two charges' forms may lie at different places, and what is calculated from both then includes the energy of that move. The edges are from a 2×2×2 mesh through Γ. Electrons that spread over more than a quarter of the atoms are the band's, and give no value. Atoms' charges and spins, lengths and harmonic wavenumbers are r²SCAN's, the last with all but the defect's own atoms held. A free energy adds the ideal gases, those atoms' modes and an O₂'s spin states, less the chosen O's three modes for each O of the film that those atoms include or replace, and no other change in the film's vibrations or edges. To see whether the glass itself had relaxed, each of r²SCAN's forms was undone and relaxed, which can miss a gain. A form one hop away wasn't, and may include one. It's the end of a hop that was recorded, and others may end lower. In, Ga and Zn count as bonded to O, F or N within 2.65, 2.35 and 2.5 Å, and to Cl within 0.35 more. Two anions are bonded within 2.1 Å, or 2.3 with Cl. A metal's count of O leaves out an added O₂. Its bond to O is broken or made if it passes that length by 0.15 Å on both sides. Coordinates are in Å from the middle of the defect's anions, or from the O that has most of a lone hole, as are a form's distances to the chosen site and to other forms. The film's change leaves out any atom that is added or taken out, with its bonds.", "film's_making": "The film is modelled by 8 cubic, periodic and stoichiometric cells of 174 atoms, with no surface and no hydrogen of their own. A learned potential cooled each from a melt, at 10 K/ps from 1,900 to 700 K, at no pressure. r²SCAN relaxed the cells to zero pressure, though a cube keeps a shear stress of about 1 GPa, and aged them: it put a vacancy (neutral, and +2) or a proton at each O, or a hydride beside each metal atom, relaxed, undid that and relaxed again, and kept any form that was over 0.04 eV lower with no O–O or metal–metal bond. A wider search can still find lower ones. A sputtered or ALD film isn't made so, and its structure may differ.", "known_errors": "At 30 sites of ten such defects in three compositions, r²SCAN's search was repeated with up to twice the starts and other random shakes. Of their 55 forms, 51 kept their energy within 0.05 eV. The other four differed by 0.3 to 0.5 eV (20 to 35% of r²SCAN's mean gap), two each way, so a search can miss a lower form. The two that fell were among the five traps beside F or Cl, so the level (+1/−1) may well be too high, there by 0.15 eV. In cells four times as large, relaxed again in r²SCAN at the lower cutoff and with no new search, 55 formation energies moved by 0.13 eV, and 39 levels by 0.12 (root mean squares; both about 9% of that gap). Those of charged added O, of two holes and of two trapped electrons moved by up to 0.5. At the same structures, 16 r²SCAN levels differed in VASP by 0.04 eV, and 47 formation energies by 0.08 (root mean squares; 3 and 6% of that gap). From each method's conduction edge, 27 two-electron levels of added O, and of N, F or Cl in an O's place, lay on average 0.60 eV higher in r²SCAN than in the RPA with G₀W₀'s edge, and 0.42 higher in HSE06 (20 and 14% of G₀W₀'s gap). DD-PBE0's and HISS's differed from the RPA's by 2 and 4% of it (root mean squares).", "lab_check": "No energy or level of this defect in an amorphous film was compared with a measurement, so those and their trends with composition are unchecked. In crystals, the enthalpies of making ZnF₂ and GaF₃ from their metals' oxides and F₂, with O₂ given off, were compared with measured ones, at 298 K and with r²SCAN's harmonic modes. HSE06's were 2.5% off (0.05 eV for each F; a root mean square), within our bar of 0.2 eV, r²SCAN's and DD-PBE0's 3%, and HISS's 6%. In crystalline In₂O₃ and ZnO, r²SCAN's search found no form that traps further electrons. That agrees with measured films of In₂O₃ and (Mg,Zn)O, in which F is a shallow donor, though most of their F gives no carrier. HSE06's gap of amorphous InGaZnO₄ is 21% under measured ones, and DD-PBE0's and HISS's are 8 to 9% over.", "cell": {"atoms": "In36 Ga24 Zn12 O102", "side_Å": 13.03, "film's_density_g/cm³": 6.15}, "site": "cell 4, site 167 (In2GaZn), an O that was chosen at random, apart from its cell's others", "that_O_in_the_perfect_film": {"its_metals_(and_how_many_O_each_has)": "Ga at 1.91 Å (5 O), In at 2.17 Å (5 O), In at 2.21 Å (5 O), Zn at 2.24 Å (5 O)", "Bader_charge_e": -1.3, "electron's_potential_energy_over_the_mean_at_O_eV": -0.04, "atoms_within_3.5_Å_of_it_xyz": "O 0.00 0.00 0.00; Ga 0.15 1.39 1.30; In 1.56 0.73 -1.32; In -2.05 -0.22 -0.78; Zn 0.16 -2.22 -0.26; O 1.08 2.50 0.02; O -1.23 -2.36 1.07; O -0.19 0.50 2.85; O -1.45 1.19 -2.26; O -1.41 -2.01 -1.68; O 1.08 -0.73 -2.74; Zn -0.44 -1.59 2.62; O -1.30 2.66 1.18; O 2.00 -2.54 0.20; O 2.23 1.27 2.06; O -3.13 0.42 0.99"}, "cell's_gap_eV": {"r²SCAN": 1.33, "HSE06": 2.38, "DD-PBE0": 3.24, "HISS": 3.36, "HSE06, relaxed": 2.49}, "calculated_static_permittivity_in_the_correction": 14.0, "charges": [{"charge": "+1", "starting_structures": "22", "it_is": "a fluoride ion", "its_anions": [{"atom": "F", "its_metals_(and_how_many_O_each_has)": "In at 2.21 Å (4 O), In at 2.23 Å (4 O)", "Bader_charge_e": -0.8}], "from_the_chosen_site_Å": 0.32, "film's_change": {"furthest_move": "In by 1.44 Å", "move_over_0.5_Å": "1 In, 3 O, 3 Zn and 1 Ga", "bonds_broken": "2 In–O and 2 Zn–O", "bonds_made": "3 In–O, 1 Ga–O and 3 Zn–O"}, "atoms_within_3.5_Å_xyz": "F 0.00 0.00 0.00; In 1.54 1.00 -1.23; In -2.11 0.04 -0.73; Zn -0.28 -2.59 -0.37; O -1.26 -2.08 1.14; O 0.97 2.60 0.01; Zn -0.39 -1.14 2.55; O 1.00 -0.41 -2.66; O -1.57 -1.71 -1.73; Ga 0.53 2.24 1.77; O -1.46 1.46 -2.14; O -0.10 0.89 2.89; O -3.10 0.68 1.02; O 3.33 0.71 -0.29", "its_own_atoms'_wavenumbers_cm⁻¹": [332, 245, 176], "formation_energy_eV": {"r²SCAN": -1.42, "HSE06": -1.23, "DD-PBE0": -0.87, "HISS": -0.92, "HSE06, relaxed": -1.19}, "of_which_the_images'_correction_in_r²SCAN_eV": 0.08, "to_add_for_a_free_energy_eV": {"against": "1 bar of F₂ and 0.2 bar of O₂"}}, {"charge": "−1", "starting_structures": "49, of which 42 shared their charge with a band, or had no bond to hold it and 1 trapped their charge on other atoms", "it_is": "a fluoride ion, with two electrons trapped near it", "its_anions": [{"atom": "F", "its_metals_(and_how_many_O_each_has)": "In at 2.15 Å (4 O), Zn at 2.23 Å (4 O), Ga at 2.29 Å (3 O)", "Bader_charge_e": -0.81}], "trapped_electrons": {"of_the_highest_filled_level": "Ga with 3 O has 19% (and gains 0.54 e), In with 4 O has 16% (and gains 0.50 e)", "closest_of_those_metals": "Ga–In at 2.67 Å, against 3.43 in the perfect film"}, "from_the_chosen_site_Å": 1.14, "film's_change": {"furthest_move": "Ga by 0.75 Å", "move_over_0.5_Å": "1 Ga", "bonds_broken": "1 In–O"}, "atoms_within_3.5_Å_xyz": "F 0.00 0.00 0.00; In 0.79 1.23 -1.58; Zn -0.78 -2.04 -0.45; Ga -1.44 1.61 0.74; O 1.04 -2.49 0.16; O -0.11 2.73 -0.20; O 0.07 -0.18 -2.93; O -1.18 1.03 2.50; O 2.62 1.24 -0.69; Zn -1.41 -1.09 2.42; O -2.16 -1.92 0.89; Zn 1.94 -1.68 1.61; O 0.46 -1.26 2.88; In -3.01 0.30 -0.97; O 1.57 1.97 2.07; O -2.38 -1.53 -1.87; Ga 2.96 1.31 1.12", "its_own_atoms'_wavenumbers_cm⁻¹": [343, 213, 172], "trapped_electrons'_Kohn–Sham_level_from_the_conduction_edge_eV": {"r²SCAN": 0.01, "HSE06": -0.45, "DD-PBE0": -1.19, "HISS": -0.87, "HSE06, relaxed": -0.72}, "formation_energy_eV": {"r²SCAN": 1.02, "HSE06": 0.87, "DD-PBE0": 0.52, "HISS": 0.65, "HSE06, relaxed": 0.82}, "of_which_the_images'_correction_in_r²SCAN_eV": 0.09, "to_add_for_a_free_energy_eV": {"against": "1 bar of F₂ and 0.2 bar of O₂"}}], "between_the_charges'_forms_in_r²SCAN_Å": {"+1 and −1": 1.0}, "levels_from_the_conduction_edge_eV": {"(+1/−1)": {"r²SCAN": 1.22, "HSE06": 1.05, "DD-PBE0": 0.7, "HISS": 0.78, "HSE06, relaxed": 1.0}}, "stablest_of_these_charges_at_the_conduction_edge,_before_any_hop": {"r²SCAN": "+1", "HSE06": "+1", "DD-PBE0": "+1", "HISS": "+1", "HSE06, relaxed": "+1"}, "those_methods_agree_on_it": true, "formation_energy_of_this_site's_bare_vacancy,_before_any_settling_elsewhere,_by_charge_eV": {"+2": {"r²SCAN": 2.66, "HSE06": 2.92, "DD-PBE0": 3.71, "HISS": 4.14, "HSE06, relaxed": 2.99}, "0": {"r²SCAN": 3.93, "HSE06": 3.75, "DD-PBE0": 3.81, "HISS": 4.25, "HSE06, relaxed": 3.78}}, "energy_of_filling_it_from_½F₂,_with_electrons_at_the_conduction_edge_eV": {"from charge 0 to +1": {"r²SCAN": -5.36, "HSE06": -4.98, "DD-PBE0": -4.68, "HISS": -5.17, "HSE06, relaxed": -4.97}, "from charge +2 to +1": {"r²SCAN": -4.09, "HSE06": -4.15, "DD-PBE0": -4.58, "HISS": -5.06, "HSE06, relaxed": -4.17}}, "if_it_parts_into_that_vacancy_and_a_distant_ion": {"added_ions_compared_in_this_cell": 2, "formation_energy_of_the_lowest_at_−1_eV": {"r²SCAN": -3.28, "HSE06": -3.32, "DD-PBE0": -3.73, "HISS": -4.04, "HSE06, relaxed": -3.38}, "its_sum_with_the_neutral_vacancy's_eV": {"r²SCAN": 0.66, "HSE06": 0.43, "DD-PBE0": 0.08, "HISS": 0.21, "HSE06, relaxed": 0.4}, "that_sum_over_the_searched_form_at_−1_eV": {"r²SCAN": -0.36, "HSE06": -0.44, "DD-PBE0": -0.44, "HISS": -0.44, "HSE06, relaxed": -0.41}, "level_(+1/−1)_with_that_sum,_from_the_conduction_edge_eV": {"r²SCAN": 1.04, "HSE06": 0.83, "DD-PBE0": 0.48, "HISS": 0.56, "HSE06, relaxed": 0.79}}, "notes": ["At charge +1, this is the form into which it settled while its hops were searched, 0.05 eV under the first search's lowest in r²SCAN. ", "At charge +1, the film doesn't go back once the defect is undone, but in r²SCAN stays 0.24 eV over where it began.", "At charge −1, in r²SCAN, the highest filled level lies over the conduction edge or within 0.3 eV of it, so in a larger cell the band may take its electrons.", "In r²SCAN, HSE06, DD-PBE0, HISS and relaxed HSE06 it's a shallow donor here, unless the ion can leave its site behind, and this form at −1 is at most metastable."], "note_on_the_runs": "A run of rough relaxations has up to four, with the time of all and the steps of the longest.", "run_times": ["rough r²SCAN relaxations of a search, in our DFT code, 30 runs (174 atoms): 89 to 1,592 s each on 4 vCPUs (AMD EPYC, AMD EPYC 9755, Intel Xeon).", "relaxations with a learned potential, and not DFT (174 atoms): 8 s on one shared H100.", "r²SCAN relaxation and single point, in our DFT code, 5 runs (174 atoms): 200 to 319 s each on 8 vCPUs (AMD EPYC, AMD EPYC 9755, Intel Xeon).", "single points in HSE06, DD-PBE0, HISS, with the search for lower states, in our DFT code, 3 runs (174 atoms): 45 to 54 s each on one H100.", "HSE06 relaxation and single point, in our DFT code, 3 runs (174 atoms): 28 to 39 s each on one H100.", "r²SCAN force constants by finite differences, in our DFT code, 4 runs (174 atoms): 214 to 276 s each on 8 vCPUs (AMD EPYC, Intel Xeon 6975P-C).", "the molecule F₂ in each method, with its modes, in our DFT code (2 atoms): 270 s on 8 vCPUs (AMD EPYC).", "the molecule O₂ in each method, in our DFT code (2 atoms): 291 s on 8 vCPUs (AMD EPYC).", "rough r²SCAN relaxations of a search, in our DFT code (174 atoms): 7 s on one H200.", "r²SCAN relaxation and single point, in our DFT code (174 atoms): 12 s on one H200.", "single points in HSE06, DD-PBE0, HISS, with the search for lower states, in our DFT code (174 atoms): 38 s on one H200.", "HSE06 relaxation and single point, in our DFT code (174 atoms): 21 s on one H200.", "single points in r²SCAN, HSE06, DD-PBE0, HISS, with the search for lower states, in our DFT code (174 atoms): 120 s on one H200.", "single points in HSE06, with the search for lower states, in our DFT code (174 atoms): 36 s on one H200."]}